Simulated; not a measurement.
{"formula": "Lu3(SeO3)4F", "space_group": "P6_3", "property": "band gap", "method": {"name": "HSE06, without phonons or spin–orbit coupling, but for the values that name the coupling", "program": "dft"}, "structure": {"cell": {"a": 9.918, "c": 7.051}, "sites": [["Lu", "6c", 0.0694, 0.5262, 0], ["Se", "2b", "1/3", "2/3", 0.5943], ["Se", "6c", 0.1374, 0.2999, 0.2798], ["O", "6c", 0.0812, 0.7231, 0.4442], ["O", "6c", 0.0915, 0.4466, 0.2949], ["O", "6c", 0.1236, 0.7646, 0.0712], ["O", "6c", 0.1585, 0.5428, 0.7015], ["F", "2b", "1/3", "2/3", 0.0308]], "relaxed_in": "r²SCAN", "starting_structure": "a measured one from the Crystallography Open Database"}, "values": {"band_gap_eV": 6.25, "gap_type": "direct", "valence_top_at": "Γ", "conduction_bottom_at": "Γ", "least_direct_gap_eV": 6.25, "band_gap_with_spin_orbit_eV": 6.19}, "ground_state": {"method": "r²SCAN", "program": "dft", "energy_above_hull_meV_per_atom": 0, "band_gap_eV": 5.19, "magnetic_order": "none"}, "notes_on_the_results": {"notes": ["The gap with spin–orbit coupling is HSE06's, less the 0.06 eV that the coupling takes from the gap in r²SCAN on this structure."], "on_the_method": {"known_error": "In our tests on 19 crystals other than halides to which it gave over 6 eV, HSE06 missed the measured gap, mostly an edge of absorption, by 0.65 eV on average, and was usually too narrow."}}, "run_times": {"this_property": ["HSE06 single point with band energies (40 atoms, 12 k-points, bands at 5 k-points): 77 s on 32 vCPUs (Intel Xeon).", "r²SCAN+SOC single point with band energies (40 atoms, 36 k-points, with a search for the band edges over many further k-points): 4.7 min on 16 vCPUs (Intel Xeon).", "Together these used 1.9 vCPU-hours.", "Of these, the runs added for a study of the band edges with spin–orbit coupling (methods run: r²SCAN+SOC) used 75 vCPU-minutes.", "A calculation may also rest on runs that weren't added for it."]}}